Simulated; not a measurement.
{"formula": "YV2Fe10", "space_group": "Immm", "property": "electric field gradients and quadrupole couplings", "method": {"name": "r²SCAN", "program": "dft", "known_error": "In our tests on 74 crystals, none a known magnet or with a U, 83 quadrupole couplings lay typically 10% from the measured ones, but small ones can be far off, and in four salts with nearly degenerate d orbitals Fe's Mössbauer splittings were mostly 1.6 to 3 times too large."}, "notes": ["The gradients are for atoms at rest. Vzz is the tensor's principal value of largest size. A coupling is the size of eQVzz/h, for the isotope's tabulated quadrupole moment Q (Stone, IAEA, INDC(NDS)-0833, 2021). A site's number counts its element's sites in the structure's order.", "The gradients are those of the magnetic state, whose order, uneven filling of the orbitals or slight distortion can give a site a gradient or an asymmetry that the structure's symmetry forbids. Where it makes a site's atoms differ, the largest is given. An NQR line leaves out the hyperfine field of that order, which would split it.", "The remaining notes are on the crystal's structure and ground state.", "r²SCAN puts the magnetic metals Cr, Fe and Co too low in energy beside many of their compounds, so one that has been made can seem unstable, most of all where that element is among its competing phases.", "r²SCAN can give a metal moments that are too large, or that the real one lacks, and can choose the wrong order."], "caution": "Some of these results are doubtful; see the notes after them.", "values": {"sites": {"Y": {"Vzz_1e21_V_per_m2": 2.49, "asymmetry": 0.15}, "V": {"Vzz_1e21_V_per_m2": 3.25, "asymmetry": 0.95, "Vzz_axis": "along c (towards a neighbouring V)", "isotope": "51V", "quadrupole_coupling_size_MHz": 4.09, "highest_NQR_line_MHz": 0.792}, "Fe1": {"Vzz_1e21_V_per_m2": 3.06, "asymmetry": 0.06}, "Fe2": {"Vzz_1e21_V_per_m2": -6.31, "asymmetry": 0.93}, "Fe3": {"Vzz_1e21_V_per_m2": -5.91, "asymmetry": 0.3}, "Fe4": {"Vzz_1e21_V_per_m2": -5.71, "asymmetry": 0.68}}}, "structure": {"cell": {"a": 4.798, "b": 8.362, "c": 8.707}, "sites": [["Y", "2a", 0, 0, 0], ["V", "4i", 0, 0, 0.3568], ["Fe", "4g", 0, 0.3578, 0], ["Fe", "4h", 0, 0.29, 0.5], ["Fe", "4j", 0.5, 0, 0.2291], ["Fe", "8k", 0.25, 0.25, 0.25]], "relaxed_in": "r²SCAN", "starting_structure": "a calculated one from the Materials Project"}, "ground_state": {"method": "r²SCAN", "program": "dft", "energy_above_hull_meV_per_atom": 63, "magnetic_order": "ferrimagnetic"}, "notes_on_the_results": {"notes": ["By Löwdin's projections, V's d orbitals hold 3.91 electrons, and dxy + dx²−y² − (dxz + dyz)/2 − dz² is −0.01, with z along the axis of Vzz. These counts move charge from anions to cations, so they compare only between sites with like neighbours, and to about 0.03 electron. A positive imbalance makes Vzz more positive, but uneven p orbitals, which aren't counted, often outweigh it.", "At Y, Fe1, Fe2, Fe3 and Fe4, a coarser mesh of k-points may change the gradient by up to a quarter, or by 0.04 × 10²¹ V/m² where it is small.", "Where the asymmetry is near 1, Vzz's sign and axis say little."]}, "run_times": {"this_property": ["r²SCAN single point with electric field gradients, 2 runs (13 atoms, spin-polarised): 54 s (540 k-points) and 91 s (1,215 k-points) on 16 vCPUs (AMD EPYC).", "r²SCAN single point (13 atoms, 540 k-points, spin-polarised): 71 s on 16 vCPUs (AMD EPYC).", "Together these used 58 vCPU-minutes."]}}